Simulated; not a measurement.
{"formula": "Sr2MgPd3Ga4", "space_group": "P-4m2", "property": "Bader charges", "method": {"name": "r²SCAN, with Bader's analysis of the density", "program": "our DFT code", "known_error": "In our tests on over 100 crystals, our DFT code's and VASP's mean charges of an element differed by 0.01 e in the median, and by about 0.3 e at most, in perchlorates, where our DFT code's match a calculation with all the electrons."}, "notes": ["Sites are numbered by element in the order of the structure's list, and are given only where an element's atoms differ by 0.05 e or more.", "A Bader charge is not an oxidation state: in a salt it's usually smaller, and in an alloy it also counts how the atoms share the space.", "Our own script averages the atoms' charges, and gives any maximum of the density on a bond between two like atoms of a non-metal or metalloid to those atoms.", "Electrons between the atoms, as in an electride, count as an atom's unless the density has a maximum there."], "structure": {"cell": {"a": 4.372, "c": 10.835}, "sites": [["Sr", "2g", 0, 0.5, 0.2584], ["Mg", "1a", 0, 0, 0], ["Pd", "1b", 0.5, 0.5, 0], ["Pd", "2g", 0, 0.5, 0.6233], ["Ga", "1c", 0.5, 0.5, 0.5], ["Ga", "1d", 0, 0, 0.5], ["Ga", "2g", 0, 0.5, 0.8591]], "relaxed_in": "r²SCAN", "starting_structure": "a calculated one from the Alexandria database"}, "values": {"mean_charges_e": {"Sr": 1.39, "Mg": 1.45, "Pd": -1.09, "Ga": -0.24}, "charges_of_unlike_sites_e": {"Pd1": -1.15, "Pd2": -1.05, "Ga1": 0.2, "Ga2": 0.22, "Ga3": -0.7}, "mean_basin_volumes_Å3": {"Sr": 18.9, "Mg": 7.4, "Pd": 25.5, "Ga": 21.4}}, "ground_state": {"method": "r²SCAN", "program": "our DFT code", "energy_above_hull_meV_per_atom": 82, "magnetic_order": "none"}, "run_times": {"this_property": ["Our DFT code, r²SCAN single point with Bader charges (10 atoms, 432 k-points): 35 s on 4 vCPUs (AMD EPYC)."]}}